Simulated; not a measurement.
{"series": "A molecule breaks one of a surface atom's bonds (the etchant: H₂O; the proton's relay: H₂O; the surface: α-cristobalite SiO₂(101) with 4.9 single silanols per nm²; the site: 1; the atom's end groups at first: F; the kind of bond: one to the solid; the earlier steps' gas: HF)", "what_changes": "the number of earlier steps on that atom", "about": "These values are gathered from the members' own records, and the series may have further members that aren't given here. A pair of members is compared in the methods that have both. The methods disagree on it if two put it in opposite orders, each by more than any stated margin, and it's otherwise too close to tell if one is within that margin. Signs are counted likewise. A percentage is null where the mean size is within the margin. Agreement between methods doesn't show that they're right.", "quantities": [{"quantity": "the adsorption energy, in eV", "methods_and_checks": ["Plane-wave PAW DFT on slabs in VASP 6.6.1, with no zero-point terms. A learned potential proposed the structures, r²SCAN+rVV10 converged them, and any other method is a single point on those. Where 17 saddles from the same search were set against experiments, mostly for small molecules on silicon and metals, r²SCAN+rVV10's energy from the gas was off by 0.38 eV on average (70% of their mean size), and too low in 16. Against seven measured activation energies of eliminations from silanes, halodisilanes and germanes in the gas, r²SCAN+rVV10 with zero-point terms was off by 0.18 eV on average (8%), and missed our mark on the changes between like reactions (0.28 eV off, or about 100% of their mean size). On those molecules ωB97M-V (7%) and CCSD(T) (5%) met our marks. The highest step of one atom's removal didn't predict the measured activation energies of eight whole etches of Si and SiO₂, and missed our mark. Three of those, all by halogens or their atoms, had a stage for which no path to a stable product was found, and the other five were off by 0.8 eV on average (about 80%). These checks, and any counts of repeated searches, are from calculations in our DFT code, another code. The quickest 26 of 28 steps that were searched afresh in both codes had the same sort of outcome, though in one a search found only a part of the path. Their r²SCAN+rVV10 barriers and other energies differed by a mean 0.018 eV (under 2%), and by at most 0.05 eV but for two reaction energies (0.13 and 0.28 eV), whose searches probably found different products. The other 2 weren't compared. RPBE has no dispersion term, so can put a state that dispersion binds, as it does a large adsorbed molecule, far too high. The methods' agreement is therefore also counted without it. A value “on a cluster” is a hybrid's on the slab, corrected to the named method on a cluster that is cut from it, and so isn't independent of that hybrid's."], "members": [{"member": "0, (*O)₃SiF, bond to *O (a back bond)", "r²SCAN+rVV10": -1.25, "CCSD(T) on a cluster": -1.09, "HSE06-D3(BJ)": -1.13, "rev-vdW-DF2": -1.13, "RPBE": -0.43, "ωB97M-V on a cluster": -1.13}, {"member": "1, (*O)₂SiF₂, bond to *O (a back bond)", "note": "Its own record lists a doubt. Its path starts with one bond already parted, for which no saddle was located.", "r²SCAN+rVV10": -1.44, "CCSD(T) on a cluster": -1.33, "HSE06-D3(BJ)": -1.34, "rev-vdW-DF2": -1.33, "RPBE": -0.59, "ωB97M-V on a cluster": -1.36}, {"member": "2, (*O)SiF₃, bond to *O (a back bond)", "note": "Its own record lists a doubt. Its path starts with one bond already parted, for which no saddle was located.", "r²SCAN+rVV10": -1.57, "CCSD(T) on a cluster": -1.31, "HSE06-D3(BJ)": -1.39, "rev-vdW-DF2": -1.4, "RPBE": -0.4, "ωB97M-V on a cluster": -1.43}], "agreement": {"margin": 0.03, "all methods but CCSD(T) on a cluster and RPBE and ωB97M-V on a cluster": {"on_each_member's_sign": {"agree": 3, "disagree": 0}, "on_each_pair's_order": {"agree": 3, "disagree": 0}}, "all methods": {"on_each_member's_sign": {"agree": 3, "disagree": 0}, "on_each_pair's_order": {"agree": 1, "disagree": 1, "too_close_to_tell": 1}}, "HSE06-D3(BJ) against r²SCAN+rVV10": {"on_each_member's_sign": {"agree": 3, "disagree": 0}, "on_each_pair's_order": {"agree": 3, "disagree": 0}, "mean_difference": 0.133, "mean_absolute_difference_as_percent_of_the_mean_size": 9.4, "mean_absolute_difference_in_changes_between_members_as_percent_of_their_mean_size": 25.0}, "rev-vdW-DF2 against r²SCAN+rVV10": {"on_each_member's_sign": {"agree": 3, "disagree": 0}, "on_each_pair's_order": {"agree": 3, "disagree": 0}, "mean_difference": 0.133, "mean_absolute_difference_as_percent_of_the_mean_size": 9.4, "mean_absolute_difference_in_changes_between_members_as_percent_of_their_mean_size": 18.8}, "CCSD(T) on a cluster against r²SCAN+rVV10": {"on_each_member's_sign": {"agree": 3, "disagree": 0}, "on_each_pair's_order": {"agree": 2, "disagree": 0, "too_close_to_tell": 1}, "mean_difference": 0.177, "mean_absolute_difference_as_percent_of_the_mean_size": 12.4, "mean_absolute_difference_in_changes_between_members_as_percent_of_their_mean_size": 46.9}, "RPBE against r²SCAN+rVV10": {"on_each_member's_sign": {"agree": 3, "disagree": 0}, "on_each_pair's_order": {"agree": 1, "disagree": 1, "too_close_to_tell": 1}, "mean_difference": 0.947, "mean_absolute_difference_as_percent_of_the_mean_size": 66.7, "mean_absolute_difference_in_changes_between_members_as_percent_of_their_mean_size": 109.4}, "ωB97M-V on a cluster against r²SCAN+rVV10": {"on_each_member's_sign": {"agree": 3, "disagree": 0}, "on_each_pair's_order": {"agree": 3, "disagree": 0}, "mean_difference": 0.113, "mean_absolute_difference_as_percent_of_the_mean_size": 8.0, "mean_absolute_difference_in_changes_between_members_as_percent_of_their_mean_size": 18.8}}}, {"quantity": "the reaction energy, in eV", "methods_and_checks": ["Plane-wave PAW DFT on slabs in VASP 6.6.1, with no zero-point terms. A learned potential proposed the structures, r²SCAN+rVV10 converged them, and any other method is a single point on those. Where 17 saddles from the same search were set against experiments, mostly for small molecules on silicon and metals, r²SCAN+rVV10's energy from the gas was off by 0.38 eV on average (70% of their mean size), and too low in 16. Against seven measured activation energies of eliminations from silanes, halodisilanes and germanes in the gas, r²SCAN+rVV10 with zero-point terms was off by 0.18 eV on average (8%), and missed our mark on the changes between like reactions (0.28 eV off, or about 100% of their mean size). On those molecules ωB97M-V (7%) and CCSD(T) (5%) met our marks. The highest step of one atom's removal didn't predict the measured activation energies of eight whole etches of Si and SiO₂, and missed our mark. Three of those, all by halogens or their atoms, had a stage for which no path to a stable product was found, and the other five were off by 0.8 eV on average (about 80%). These checks, and any counts of repeated searches, are from calculations in our DFT code, another code. The quickest 26 of 28 steps that were searched afresh in both codes had the same sort of outcome, though in one a search found only a part of the path. Their r²SCAN+rVV10 barriers and other energies differed by a mean 0.018 eV (under 2%), and by at most 0.05 eV but for two reaction energies (0.13 and 0.28 eV), whose searches probably found different products. The other 2 weren't compared. RPBE has no dispersion term, so can put a state that dispersion binds, as it does a large adsorbed molecule, far too high. The methods' agreement is therefore also counted without it. A value “on a cluster” is a hybrid's on the slab, corrected to the named method on a cluster that is cut from it, and so isn't independent of that hybrid's."], "members": [{"member": "0, (*O)₃SiF, bond to *O (a back bond)", "note": "It's to the lowest product found, which is at another bond or site than the path. The path's own is +0.24 eV in r²SCAN+rVV10.", "r²SCAN+rVV10": -0.2, "HSE06-D3(BJ)": -0.07, "rev-vdW-DF2": -0.14, "RPBE": 0.29}, {"member": "1, (*O)₂SiF₂, bond to *O (a back bond)", "note": "Its own record lists a doubt. It's to the lowest product found, which is at another bond or site than the path. The path's own is -0.26 eV in r²SCAN+rVV10.", "r²SCAN+rVV10": -0.33, "HSE06-D3(BJ)": -0.26, "rev-vdW-DF2": -0.28, "RPBE": -0.04}, {"member": "2, (*O)SiF₃, bond to *O (a back bond)", "note": "Its own record lists a doubt.", "r²SCAN+rVV10": 0.17, "CCSD(T) on a cluster": 0.25, "HSE06-D3(BJ)": 0.22, "rev-vdW-DF2": 0.13, "RPBE": -0.14, "ωB97M-V on a cluster": 0.21}], "agreement": {"margin": 0.03, "all methods but RPBE and CCSD(T) on a cluster and ωB97M-V on a cluster": {"on_each_member's_sign": {"agree": 3, "disagree": 0}, "on_each_pair's_order": {"agree": 3, "disagree": 0}}, "all methods": {"on_each_member's_sign": {"agree": 1, "disagree": 2}, "on_each_pair's_order": {"agree": 1, "disagree": 2}}, "HSE06-D3(BJ) against r²SCAN+rVV10": {"on_each_member's_sign": {"agree": 3, "disagree": 0}, "on_each_pair's_order": {"agree": 3, "disagree": 0}, "mean_difference": 0.0833, "mean_absolute_difference_as_percent_of_the_mean_size": 35.7, "mean_absolute_difference_in_changes_between_members_as_percent_of_their_mean_size": 16.0}, "rev-vdW-DF2 against r²SCAN+rVV10": {"on_each_member's_sign": {"agree": 3, "disagree": 0}, "on_each_pair's_order": {"agree": 3, "disagree": 0}, "mean_difference": 0.0233, "mean_absolute_difference_as_percent_of_the_mean_size": 21.4, "mean_absolute_difference_in_changes_between_members_as_percent_of_their_mean_size": 20.0}, "RPBE against r²SCAN+rVV10": {"on_each_member's_sign": {"agree": 1, "disagree": 2}, "on_each_pair's_order": {"agree": 1, "disagree": 2}, "mean_difference": 0.157, "mean_absolute_difference_as_percent_of_the_mean_size": 155.7, "mean_absolute_difference_in_changes_between_members_as_percent_of_their_mean_size": 160.0}}}]}